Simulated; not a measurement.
{"formula": "MgSb2S4", "space_group": "C2/m", "property": "electronic permittivity and Born charges", "method": {"name": "HSE06 perturbation theory, with the ions held, on the structure from r²SCAN+rVV10", "program": "dft", "known_error": "In our tests of HSE06 on 19 crystals without moments, the electronic permittivity was typically 2% from the measured one, and at worst 35% too low."}, "notes": ["The indices and the reflectance, at normal incidence, hold well below the gap and above the vibrations, and the polarisability is by Clausius and Mossotti's relation. A single permittivity is a mean over directions, and the single index and the reflectance follow from the mean electronic permittivity. The principal indices are listed lowest first, and the birefringence is their spread.", "Tensors have x along a and y in the plane of a and b, and a Born tensor is that of the atom at its site's listed position, with a row for each direction of the field. An element's sites are numbered in the structure's order.", "The structure's stability wasn't tested in HSE06.", "The values leave out spin–orbit coupling.", "The remaining notes are on the crystal's structure and ground state.", "The gap in r²SCAN+rVV10 is typically 20 to 30% too narrow, by our tests."], "caution": "Some of these results are doubtful; see the notes after them.", "structure": {"cell": {"a": 12.53, "b": 3.787, "c": 8.035, "beta": 108.56}, "sites": [["Mg", "2a", 0, 0, 0], ["Sb", "4i", 0.2471, 0, 0.7596], ["S", "4i", 0.1374, 0, 0.3163], ["S", "4i", 0.377, 0, 0.0636]], "relaxed_in": "r²SCAN+rVV10", "starting_structure": "a guess, made by putting other elements into another crystal's structure, and relaxing or resizing it with learned potentials"}, "values": {"electronic_permittivity": 6.31, "refractive_index": 2.51, "principal_refractive_indices": [2.167, 2.521, 2.808], "birefringence": 0.641, "reflectance_below_the_gap": 0.185, "electronic_polarisability_Å3_per_formula_unit": 27.6, "electronic_permittivity_tensor": [[5.32, 0, -0.8], [0, 7.88, 0], [-0.8, 0, 5.73]], "born_charges_e": [{"site": "Mg", "mean": 2.35, "tensor": [[3.3, 0, 0.74], [0, 2.53, 0], [0.56, 0, 1.21]]}, {"site": "Sb", "mean": 3.42, "tensor": [[1.93, 0, -1.08], [0, 5.01, 0], [-0.91, 0, 3.31]]}, {"site": "S1", "mean": -2.32, "tensor": [[-1.42, 0, 0.19], [0, -3.72, 0], [0.45, 0, -1.81]]}, {"site": "S2", "mean": -2.28, "tensor": [[-2.16, 0, 0.52], [0, -2.56, 0], [0.18, 0, -2.1]]}]}, "ground_state": {"method": "r²SCAN+rVV10", "program": "dft", "energy_above_hull_meV_per_atom": 9, "magnetic_order": "none"}, "notes_on_the_results": {"notes": ["Where the gap without exact exchange is narrow or closed, as it is here, HSE06's electronic permittivity can be far off."]}, "run_times": {"this_property": ["HSE06 single point (7 atoms, 30 k-points): 8 s on 16 vCPUs (AMD EPYC).", "HSE06 DFPT permittivity and Born charges with their ground state (7 atoms, 30 k-points, further k-points of its own for the field's response): 78 s on 16 vCPUs (AMD EPYC).", "Together these used 23 vCPU-minutes."]}}